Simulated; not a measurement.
{"formula": "SrPd2GeSi", "space_group": "I4mm", "property": "Bader charges", "method": {"name": "r²SCAN, with Bader's analysis of the density", "program": "our DFT code", "known_error": "In our tests on over 100 crystals, our DFT code's and VASP's mean charges of an element differed by 0.01 e in the median, and by about 0.3 e at most, in perchlorates, where our DFT code's match a calculation with all the electrons."}, "notes": ["A Bader charge is not an oxidation state: in a salt it's usually smaller, and in an alloy it also counts how the atoms share the space.", "Our own script averages the atoms' charges, and gives any maximum of the density on a bond between two like atoms of a non-metal or metalloid to those atoms.", "Electrons between the atoms, as in an electride, count as an atom's unless the density has a maximum there."], "values": {"mean_charges_e": {"Sr": 1.41, "Pd": -0.68, "Ge": -0.2, "Si": 0.15}, "mean_basin_volumes_Å3": {"Sr": 17.7, "Pd": 20.5, "Ge": 19.9, "Si": 17.1}}, "structure": {"cell": {"a": 4.355, "c": 10.101}, "sites": [["Sr", "2a", 0, 0, 0], ["Pd", "4b", 0, 0.5, 0.246], ["Ge", "2a", 0, 0, 0.3777], ["Si", "2a", 0, 0, 0.6332]], "relaxed_in": "r²SCAN", "starting_structure": "a calculated one from the Open Quantum Materials Database"}, "ground_state": {"method": "r²SCAN", "program": "our DFT code", "energy_above_hull_meV_per_atom": 4, "magnetic_order": "none"}, "run_times": {"this_property": ["Our DFT code, r²SCAN single point with Bader charges (5 atoms, 972 k-points): 18 s on 4 vCPUs (AMD EPYC)."]}}